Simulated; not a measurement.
{"material": "Pnma NiGe(101) on P-3m1 SiTe₂(10-10)", "family": "joints between two conductors", "design": {"substrate": "SiTe2", "film": "NiGe", "fit": 1}, "method": "One abrupt interface between two stoichiometric slabs in vacuum, at 0 K, with the film strained to the substrate. Indices are on the axes of each space group's standard setting. Each crystal was relaxed beforehand in r²SCAN+rVV10 in VASP. The learned potential PET-MAD ranked its faces and endings, and with D3 chose the arrangement, and but for magnetic metals and some other magnets set the film's thinning and inner displacements and each slab's far face, which DFT holds as they are. r²SCAN+rVV10 in our DFT code (PAW, 480 eV, dipole correction) relaxed up to 6 Å on each side of the interface, and the same atoms of each slab alone, for up to three pairs of endings. The values are those of the pair with the highest work of separation less the cost of its two cuts, which is the potential's less what the bare slabs gain in DFT.", "check_against_measurements": {"summary": "The works were compared with published values for 30 pairs. The 6 pairs of solid elements, whose values rest on estimated surface energies, were 0.27 J/m² off (root mean square), but the 24 of a metal on a carbide, nitride or boride, mostly measured as liquid drops and then raised by 28% (the median by which the solid metals' calculated surface energies exceed their liquids' measured surface tensions), were 1.3 J/m² too high on average, and their differences hardly beat predicting none (1.15 against 1.26 J/m²). The work functions of 41 faces, nearly all of elements, were 0.31 eV off, and 0.11 eV too low on average. Works between other compounds, and the distance, are unchecked. About a fifth of the library was added after this comparison: most of its magnets, ordered alloys and semimetals, every crystal of over 24 atoms, and those with Pr, Nd or a noble gas.", "properties": {"work of separation": {"bar": "missed, with an error in a change of 1.18 J/m², against a bar of 0.45 and 1.44 for predicting no change", "least_change_taken_as_resolved": "1.45 J/m²"}, "contact potential": {"bar": "missed, with an error in a change of 0.41 eV, against a bar of 0.30 and 0.82 for predicting no change", "least_change_taken_as_resolved": "0.45 eV"}}}, "warnings": ["Nothing tests how far the two crystals would react in time, or whether this interface could be grown. Other faces, endings or oxygen contents can give very different values."], "caution": "Some of these results are doubtful; see the notes after them.", "substrate": {"formula": "SiTe2", "space_group": "P-3m1", "lattice_lengths_A": [3.786, 3.786, 6.783], "face": "(10-10)", "cells_in_the_ending": 1, "outer_planes_before_relaxing": "Te, Si at 1.1 Å, Te at 2.2 Å", "on_the_relaxed_bare_face": "each element's outermost atom lies at a depth of 0.0 Å for Te and 1.5 Å for Si", "bare_work_function_eV": 4.66}, "film": {"formula": "NiGe", "space_group": "Pnma", "lattice_lengths_A": [5.315, 3.426, 5.777], "face": "(101)", "cells_in_the_ending": 1, "outer_planes_before_relaxing": "Ni₂Ge, Ge at 0.8 Å, Ge at 1.6 Å, Ni₂Ge at 2.4 Å", "on_the_relaxed_bare_face": "each element's outermost atom lies at a depth of 0.0 Å for Ge and 0.2 Å for Ni", "note": "The lattice lengths are the unstrained crystal's, and the bare levels the strained film's.", "bare_work_function_eV": 4.72}, "fit": "2 cells of NiGe(101) on 2 of SiTe₂(10-10), with [010] along [0001], in 51.4 Å² and 72 atoms; the film is strained by −1.0% and −3.5% in the plane and +1.3% along its normal", "values": {"work_of_separation_J_per_m2": 1.4, "shortest_distance_across_A": 2.27, "contact_potential_eV": 0.06}, "standard_errors": {}, "definitions": {"work_of_separation_J_per_m2": "The energy to part the interface into two relaxed slabs, with the film still strained.", "shortest_distance_across_A": "The shortest distance between an atom of the substrate and one of the film.", "contact_potential_eV": "The film's work function less the substrate's, on the bare faces that join."}, "search": ["the learned potential PET-MAD, with D3's dispersion, relaxed 32 placings of 2 pairs of endings, and has a work of separation of 1.39 J/m² for this one", "SiTe₂ ends, before relaxing and in one cell of its face, in Te, Si at 1.1 Å, Te at 2.2 Å", "NiGe ends, before relaxing and in one cell of its face, in Ni₂Ge, Ge at 0.8 Å, Ge at 1.6 Å, Ni₂Ge at 2.4 Å"], "other_endings": ["in the same DFT with NiGe ending in Ge, Ni₂Ge at 0.8 Å, Ni₂Ge at 2.3 Å, which ranks 0.09 J/m² behind: contact potential +0.29 eV and work of separation 1.10 J/m², with a bare work function of 4.95 eV for NiGe and Ni–Te nearest across (its joined cell's furthest atom, of Te, moved 0.89 Å; less sure, for a slab that may have changed form)"], "bonding": "shortest distance across 2.27 Å (Ni–Si, the film's atom first); contacts within 1.17 times their covalent radii and 0.7 Å of both atoms' shortest: Ni–Si 3.9 per nm² at 2.27–2.36 Å, Ni–Te 11.7 per nm² at 2.57–2.75 Å, Ge–Te 7.8 per nm² at 2.68–2.88 Å", "structure": {"cell_A": [[0.0, 6.783, 0.0], [-7.572, 0.0, 0.0], [0.0, 0.0, 38.4]], "symbols": "Te Si Te Te Si Te Te Si Te Te Si Te Te Si Te Te Si Te Te Si Te Te Si Te Ni Ni Ge Ge Ge Ge Ni Ni Ni Ni Ge Ge Ge Ge Ni Ni Ni Ni Ge Ge Ge Ge Ni Ni Ni Ni Ge Ge Ge Ge Ni Ni Ni Ni Ge Ge Ge Ge Ni Ni Ni Ni Ge Ge Ge Ge Ni Ni", "substrate_atoms": 24, "positions_from_the_learned_potential_A": [[-4.55, 1.32, 7.18], [-2.65, 0.65, 8.71], [-7.13, 5.19, 9.65], [-2.02, 1.76, 10.91], [-3.73, 6.73, 11.94], [-1.89, 5.17, 13.02], [-3.79, 1.61, 14.12], [-1.86, 6.77, 15.14], [-7.54, 5.33, 16.62], [-1.92, 1.64, 17.33], [-3.81, 0.15, 18.42], [-2.12, 4.23, 19.18], [-0.76, 1.32, 7.18], [-6.44, 0.65, 8.71], [-3.34, 5.19, 9.65], [-5.81, 1.76, 10.91], [-7.51, 6.73, 11.94], [-5.68, 5.17, 13.02], [-7.57, 1.61, 14.12], [-5.66, 6.78, 15.12], [-3.79, 5.25, 16.37], [-5.61, 1.71, 17.28], [-7.5, 0.48, 18.51], [-5.61, 4.23, 19.27], [-6.88, 0.9, 31.01], [-3.13, 5.99, 30.94], [-1.56, 0.91, 31.22], [-4.66, 0.9, 30.41], [-6.69, 5.99, 29.5], [-2.16, 5.99, 28.85], [-0.59, 0.9, 28.65], [-4.45, 5.99, 28.62], [-2.79, 0.9, 27.21], [-6.66, 5.99, 27.15], [-5.06, 0.9, 27.05], [-0.55, 0.9, 26.34], [-2.63, 6.0, 25.58], [-5.67, 6.0, 24.85], [-4.08, 0.9, 24.62], [-0.37, 5.95, 24.71], [-6.28, 0.88, 23.21], [-2.61, 6.02, 23.25], [-0.98, 0.9, 23.23], [-4.06, 0.91, 22.17], [-6.12, 5.96, 21.51], [-1.65, 6.11, 21.08], [-0.0, 0.82, 20.77], [-3.9, 5.85, 20.5], [-6.88, 4.29, 31.01], [-3.13, 2.6, 30.94], [-1.56, 4.3, 31.22], [-4.66, 4.3, 30.41], [-6.69, 2.6, 29.5], [-2.16, 2.6, 28.85], [-0.59, 4.29, 28.65], [-4.45, 2.6, 28.62], [-2.79, 4.29, 27.21], [-6.66, 2.6, 27.15], [-5.06, 4.29, 27.05], [-0.55, 4.29, 26.34], [-2.63, 2.58, 25.57], [-5.67, 2.58, 24.84], [-4.08, 4.3, 24.76], [-0.36, 2.64, 24.7], [-6.32, 4.28, 23.24], [-2.62, 2.59, 23.23], [-1.03, 4.29, 23.05], [-4.09, 4.36, 22.45], [-6.14, 2.54, 21.52], [-1.63, 2.37, 21.07], [-0.1, 4.23, 20.84], [-3.88, 2.88, 20.69]], "relaxed_positions_A": [[-4.55, 1.32, 7.18], [-2.65, 0.65, 8.71], [-7.13, 5.19, 9.65], [-2.02, 1.76, 10.91], [-3.73, 6.73, 11.94], [-1.89, 5.17, 13.02], [-3.79, 1.61, 14.12], [-1.86, 6.77, 15.17], [-7.55, 5.37, 16.65], [-1.91, 1.68, 17.34], [-3.82, 0.24, 18.48], [-2.13, 4.21, 19.26], [-0.76, 1.32, 7.18], [-6.44, 0.65, 8.71], [-3.34, 5.19, 9.65], [-5.81, 1.76, 10.91], [-7.51, 6.73, 11.94], [-5.68, 5.17, 13.02], [-7.57, 1.61, 14.12], [-5.65, 6.78, 15.16], [-3.77, 5.3, 16.42], [-5.6, 1.78, 17.26], [-7.48, 0.55, 18.55], [-5.58, 4.2, 19.34], [-6.91, 0.88, 31.08], [-3.15, 5.97, 31.01], [-1.58, 0.88, 31.28], [-4.68, 0.88, 30.48], [-6.71, 5.97, 29.56], [-2.18, 5.97, 28.91], [-0.62, 0.88, 28.71], [-4.47, 5.97, 28.69], [-2.81, 0.88, 27.27], [-6.68, 5.97, 27.21], [-5.08, 0.88, 27.12], [-0.58, 0.88, 26.4], [-2.63, 5.98, 25.64], [-5.68, 5.98, 24.93], [-4.1, 0.88, 24.7], [-0.37, 5.92, 24.76], [-6.3, 0.85, 23.27], [-2.61, 6.0, 23.31], [-0.99, 0.88, 23.29], [-4.06, 0.89, 22.26], [-6.12, 5.95, 21.57], [-1.61, 6.09, 21.14], [0.02, 0.82, 20.8], [-3.87, 5.89, 20.55], [-6.91, 4.27, 31.08], [-3.15, 2.58, 31.01], [-1.58, 4.28, 31.28], [-4.68, 4.27, 30.48], [-6.71, 2.58, 29.56], [-2.18, 2.57, 28.91], [-0.62, 4.27, 28.71], [-4.47, 2.58, 28.69], [-2.81, 4.27, 27.27], [-6.68, 2.58, 27.21], [-5.08, 4.27, 27.12], [-0.58, 4.27, 26.4], [-2.63, 2.56, 25.63], [-5.67, 2.57, 24.92], [-4.07, 4.29, 24.82], [-0.37, 2.62, 24.76], [-6.32, 4.26, 23.31], [-2.63, 2.57, 23.29], [-1.03, 4.26, 23.11], [-4.09, 4.35, 22.51], [-6.11, 2.54, 21.6], [-1.61, 2.37, 21.14], [-0.07, 4.2, 20.88], [-3.85, 2.84, 20.78]], "largest_force_eV_per_A": 0.015}, "notes_on_the_results": {"warnings": ["The crystals have begun to react or mix, and the values include that. These atoms have lost at least half of their shortest bonds to their own crystal, and are bonded to the other: 2 Te of SiTe₂ (from Si to Ni)."]}, "run_times": ["structure search with the learned potential PET-MAD and D3 (72 atoms): 216 s on 16 vCPUs (AMD EPYC).", "r²SCAN+rVV10 relaxation of a slab in our DFT code, 5 runs (24 to 72 atoms): 43 to 304 s each on 16 vCPUs (AMD EPYC, Intel Xeon).", "r²SCAN+rVV10 single point of a slab in our DFT code, 5 runs (24 to 72 atoms): 51 to 154 s each on 16 vCPUs (Intel Xeon)."]}